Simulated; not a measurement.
{"formula": "Cr2O3", "space_group": "R-3c", "property": "magnetocrystalline anisotropy and orbital moments", "method": {"name": "r²SCAN with spin–orbit coupling, in the projected form, by second variation, without the spins' canting", "program": "dft", "known_error": "On insulators with first-row d³ or high-spin d⁵ ions in our tests, it missed the measured anisotropy by up to 0.35 meV per magnetic atom. On eight of those in the DFT code, second variation missed by up to 0.13 meV, which was half of that crystal's measured value, and gave the wrong sign for one with a tiny anisotropy. r²SCAN has no unique form for spins that can tilt. On 60 random magnets with small cells, in the DFT code but with older PAW data and coarser k-meshes, the spin–orbit part in its multicollinear form, which we trust less, differed from the projected form's by a median of 21%, and had the other sign for 6."}, "notes": ["Spin–orbit coupling is added to the collinear state by second variation. In r²SCAN the spin moments within atomic spheres are Cr ±2.36 μB. This calculation leaves out the U, so its moments and gap differ from the ground state's. Without spin–orbit coupling, and on a rough k-mesh, the gap is about 2.7 eV.", "The anisotropy is for 0 K, and includes the dipolar energy. We haven't tested the orbital moments against measurements.", "The remaining notes are on the crystal's structure and ground state.", "In our tests on oxides, the gap in r²SCAN with a U missed measured ones by 0.5 eV on average, and was about as often too wide as too narrow.", "r²SCAN+U can choose the wrong magnetic order, or give one to a crystal that really has none."], "caution": "Some of these results are doubtful; see the notes after them.", "values": {"anisotropy_constant_MJ_per_m3": 0.025, "anisotropy_energy_meV_per_magnetic_atom": 0.0038, "easy_axis": "c", "direction_is_clear_of_the_known_error": false, "orbital_moments_μB": {"spins along c": {"Cr": -0.022}, "spins along a": {"Cr": -0.022}}}, "structure": {"cell": {"a": 4.966, "c": 13.635}, "sites": [["Cr", "12c", 0, 0, 0.1525], ["O", "18e", 0.3057, 0, 0.25]], "relaxed_in": "r²SCAN+U (U = 1 eV on Cr)", "starting_structure": "a measured one from the Crystallography Open Database"}, "measured": ["The measured direction of the moments is along c (quoted by Liu et al., arXiv:2007.12774, 2020).", "A measured direction is that of the real order, which may not be the calculated one, and can change with temperature."], "ground_state": {"method": "r²SCAN+U", "program": "dft", "energy_above_hull_meV_per_atom": 0, "magnetic_order": "antiferromagnetic"}, "notes_on_the_results": {"notes": ["In the calculated order, spins are opposed in all of the Cr–Cr pairs at 2.66 Å and in all at 2.89 Å. The real crystal's pattern can be another.", "The easy axis comes out as c. Spins at right angles to it, along a, cost 0.0038 meV per magnetic atom more, so K = 0.0248 MJ/m³. K is less than semilocal functionals usually miss by in an insulator, so which direction is easier isn't settled.", "In meV per magnetic atom, the energy along a less that along c is made of +0.0027 from spin–orbit coupling in second variation and +0.0010 from the dipolar fields between the atoms (without a sample's shape). Half the change in each element's spin–orbit energy is Cr +0.0024, O +0.0003. That splits what two elements cause together equally between them, and would add up to the first part if second order were exact.", "Orbital moments are means over a site's atoms, projected on orthogonalised (Löwdin) atomic orbitals, in second variation, and positive where parallel to the atom's spin.", "The dipolar part is summed over the spin density of the run without spin–orbit coupling. It leaves out each atom's field on itself, taking an atom to be all the points that lie nearest to it. With touching spheres as the atoms, it would be +0.0017 meV per magnetic atom, in place of +0.0010.", "In its projected form, r²SCAN sees the spin density only along the direction that is being tested, so a tilt of the spins away from that direction has no exchange field. Symmetry lets the spins cant when they lie along some of these directions. The projected form leaves out the energy of that canting, which can exceed the whole anisotropy, and reverse its sign. Second variation in the multicollinear form, which includes canting but can also give an ion a false anisotropy, above all one of spin ½, would make the whole energy along a less that along c −0.0015 meV per magnetic atom, in place of +0.0038, and a the easiest direction.", "The finest k-mesh has 784 points, with a smearing of 0.05 eV. The directions are compared by their free energies at that smearing. The PAW data and the cutoff, of 594 eV, are the defaults of the DFT code."]}, "run_times": {"this_property": ["r²SCAN single point (10 atoms, 98 k-points, spin-polarised): 8 s on 4 vCPUs (Intel Xeon).", "NumPy and SciPy, dipolar sum over the spin density: 4 s on 4 vCPUs (Intel Xeon).", "r²SCAN single point with force-theorem magnetic anisotropy, continued from the converged state, 3 runs (10 atoms, 98 k-points, spin-polarised): from 24 s to 94 s (784-point k-mesh for the non-self-consistent bands) on 4 vCPUs (Intel Xeon), summing to 2.8 min.", "Together these used 12 vCPU-minutes."]}}